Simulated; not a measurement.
{"formula": "BaSn2O3", "space_group": "C2/m", "property": "refractive index and optical absorption", "method": {"name": "r²SCAN+rVV10 by independent particles, moved to HSE06's gap, without excitons, local fields, phonons or spin–orbit coupling", "program": "dft", "known_error": "In our tests on 54 crystals with direct gaps over 1.2 eV, it missed the refractive index measured below the gap by 3% on average, while Abbe numbers were about a quarter too high, and absorption near the edge was often only half the measured."}, "notes": ["Local fields would lower the index and the absorption most for light polarised perpendicular to its layers. In our tests on four layered semiconductors, that index less the one within the layers was 0.2 to 0.6 too high, so a large birefringence may be half the real one, and a small one many times too small or of the wrong sign.", "The onsets share the error of HSE06's gap. In our tests on 31 oxides and halides of Zn, Cd, Ga, In, Ge, Sn or Sb, HSE06's gap was nearly always narrower than the measured one, by 0.55 eV on average.", "Coordinates of k are in the reciprocal axes of the conventional cell."], "caution": "Some of these results are doubtful; see the notes after them.", "structure": {"cell": {"a": 10.426, "b": 5.824, "c": 7.889, "beta": 101.26}, "sites": [["Ba", "4i", 0.1813, 0, 0.1084], ["Sn", "4i", 0.1266, 0, 0.6527], ["Sn", "4i", 0.4455, 0, 0.6823], ["O", "4i", 0.3026, 0, 0.8373], ["O", "8j", 0.0616, 0.2419, 0.8102]], "relaxed_in": "r²SCAN+rVV10", "starting_structure": "a calculated one from the Open Quantum Materials Database"}, "values": {"refractive_index_at_long_wavelengths": 2.52, "electronic_permittivity": 6.33, "refractive_index_at_589_nm": 2.93, "refractive_index_at_589_nm_by_polarisation": {"nearly perpendicular to the ab plane": 2.56, "along b": 2.8, "at 4° from a": 3.38}, "birefringence_at_long_wavelengths": 0.343, "birefringence_at_589_nm": 0.825, "abbe_number": null, "onset_of_direct_absorption_at_1_per_μm_eV": 1.58, "onset_above_band_gap_eV": 0.92, "onset_of_direct_absorption_at_10_per_μm_eV": 2.39, "direct_absorption_at_589_nm_per_μm": 1.8, "efficiency_of_an_ideal_solar_cell_0.5_μm_thick_by_direct_absorption_percent": 12.5}, "ground_state": {"method": "r²SCAN+rVV10", "program": "dft", "energy_above_hull_meV_per_atom": 145, "magnetic_order": "none"}, "notes_on_the_results": {"notes": ["Every transition is moved up by 0.30 eV, which makes the least direct gap 0.69 eV, as in HSE06. The band gap in HSE06 is 0.67 eV, and without phonons nothing is absorbed between the two.", "The transition across r²SCAN+rVV10's least direct gap, at the zone-boundary point k = (1, 0, −0.5), is forbidden or nearly so: its Kane energy 2|p|²/m is under 0.01 eV. The first transition at that point whose mean Kane energy is 1 eV or more lies 1.70 eV higher.", "Direct absorption that is under 1 per μm, but can still matter in a thick piece, begins at the least direct gap of 0.69 eV.", "Some polarisation reaches 1 per μm at 1.00 eV, and at 2.26 eV all of them do, a spread of 1.26 eV. The first polarisation lies along b and the last perpendicular to the ab plane, 90° apart.", "Up to 8 eV, the mean ε₂, smoothed by 0.1 eV, has peaks of 6.7 at 3.0 eV and 5.6 at 4.6 eV.", "Light of 589 nm lies above the direct gap, so the index there is the real part of a complex one, which we haven't tested and which can change fast with the wavelength. The mean index rises by 0.3340 from 656 to 486 nm, for an Abbe number of 5.8, which doesn't count, since the crystal absorbs at or near those wavelengths.", "Sunlight (AM1.5G) offers 61.1 mA/cm² above the band gap of 0.67 eV, of which a film 500 nm thick on a mirror, with no reflection at its front, absorbs 35.8. With only the radiative loss of a perfect absorber with that gap, a film's efficiency would be 12.5%.", "Where absorption is strong near so narrow a direct gap, a small error in that gap changes the index greatly, even at long wavelengths. So the index, the permittivity and any birefringence may be far off.", "The remaining notes are on the crystal's structure and ground state.", "The crystal's relaxation began in space group C2 with 12 atoms in the primitive cell, and ended within 0.03 Å of the higher symmetry of space group C2/m.", "Another structure of this formula, one from OQMD in space group C2/c, lies 33 meV per atom below the crystal.", "In r²SCAN+rVV10, a gap as narrow as this crystal's is often half the real one, or less."]}, "run_times": {"this_property": ["HSE06 single point with band energies (12 atoms, 75 k-points, bands at 4 k-points): 26 s on 16 vCPUs (AMD EPYC).", "r²SCAN+rVV10 single point with independent-particle optics (12 atoms, 144 k-points, 72-point k-mesh for the optics, 112 bands, k·p interpolation between the k-points): 30 s on 16 vCPUs (AMD EPYC).", "r²SCAN+rVV10 single point with independent-particle optics (12 atoms, 144 k-points, 1 k-point for the optics, 25 empty bands): 23 s on 16 vCPUs (AMD EPYC).", "Together these used 21 vCPU-minutes."]}}